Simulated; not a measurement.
{"formula": "Ag6ZnSn", "space_group": "P-1", "property": "plasma frequency and Fermi velocity", "method": {"name": "r²SCAN", "program": "The DFT code and BoltzTraP2 26.3.1", "known_error": "In our tests on 28 metals, its plasma frequencies missed the measured ones by 13% in the median and were mostly too high, most of all in the magnets Fe and FeSn, at 1.7 and 2.6 times the measured."}, "notes": ["BoltzTraP2 interpolated the bands from 5510 irreducible k-points. The sums over the Fermi surface are at 300 K, without spin–orbit coupling. The plasma frequency is Drude's, unscreened. All electrons are taken to have one mean free path λ, which isn't calculated. Correlations that make electrons heavier are left out.", "The remaining notes are on the crystal's structure and ground state.", "The crystal's structure is within 0.1 Å of space group R-3.", "r²SCAN puts grey tin, the reference for Sn, about 0.1 eV per atom too far below white tin, the metal (against the real difference in Mehl et al., arXiv:2010.07168). So a metal's formation energy can be about 0.1 eV too high for each Sn atom, as our fit to measured intermetallics also finds, with a wide scatter. That changes its energy above the hull only where elemental Sn is a competing phase."], "structure": {"cell": {"a": 5.275, "b": 5.299, "c": 5.303, "alpha": 93.51, "beta": 93.87, "gamma": 93.79}, "sites": [["Ag", "2i", 0.0399, 0.4337, 0.7522], ["Ag", "2i", 0.2484, 0.959, 0.567], ["Ag", "2i", 0.4355, 0.7515, 0.0399], ["Zn", "1a", 0, 0, 0], ["Sn", "1h", 0.5, 0.5, 0.5]], "relaxed_in": "r²SCAN", "starting_structure": "a calculated one from the Alexandria database"}, "values": {"plasma_frequency_eV": 5.93, "rms_fermi_velocity_1e5_m_per_s": 9.88, "resistivity_times_mean_free_path_1e-16_ohm_m2": 14.6, "lowest_plasma_frequency_eV": 5.76, "highest_plasma_frequency_eV": 6.05, "resistivity_times_mean_free_path_along_best_axis_1e-16_ohm_m2": 14.0, "resistivity_times_mean_free_path_along_worst_axis_1e-16_ohm_m2": 15.5}, "ground_state": {"method": "r²SCAN", "program": "dft", "energy_above_hull_meV_per_atom": 79, "magnetic_order": "none"}, "notes_on_the_results": {"notes": ["The plasma frequency is 6.05 eV at 23° from a, 5.98 at 5° from [01−1] and 5.76 at 10° from [111], with a root mean square of 5.93. On their own k-mesh, these sums have 0.25 states per eV and atom at the Fermi level.", "The resistivity times λ is 14.0 × 10⁻¹⁶ Ω m² at 24° from a, 14.3 at 2° from [01−1] and 15.5 at 9° from [111], with a harmonic mean of 14.6.", "The remaining notes are on the crystal's structure and ground state.", "Another structure of this formula, one from Alexandria in space group Amm2, lies 36 meV per atom below the crystal."]}, "run_times": {"this_property": ["r²SCAN single point with band energies, 12 runs (8 atoms, 336 k-points): from 21 s to 37 s (both of those: bands at 1,102 k-points) on 16 vCPUs (Intel Xeon), summing to 5.7 min.", "BoltzTraP2, band interpolation and Boltzmann transport, 3 runs (8 atoms, 4 bands): from 9 s (271 irreducible k-points) to 24 s (1,990 irreducible k-points) on 4 vCPUs (AMD EPYC), summing to 43 s.", "BoltzTraP2, band interpolation and Boltzmann transport (8 atoms, 4 bands, 5,510 irreducible k-points): 87 s on 32 vCPUs (AMD EPYC).", "Together these used 2.3 vCPU-hours."]}}